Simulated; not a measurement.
{"fragment": "SiI3", "formula": "SiI3", "face": "NiSi₂(111)", "about": "Part of a network of reactions for the thermal atomic layer deposition of NiSi2 on itself. The slab was cut from the crystal at rev-vdW-DF2's lattice (a = 5.437 Å), and is 10.9 Å thick, with its lowest 50% of atoms held and Si outermost. In rev-vdW-DF2 it had the lowest surface energy of 18 endings of 9 low-index faces that aren't polar, each in its smallest cell, at chemical potentials midway between those of the film's equilibria with its two neighbouring solids. In rev-vdW-DF2's tests of this slab with Cl, CO and an adatom, a finer k-mesh than the energies' moved an energy of adsorption by up to 0.02 eV (2.5%), a wider cell (where the site was the same) by 0.009 eV (1.1%), and more held layers by 0.01 eV (1.2%), where the percentages are of those energies' mean size.", "method": "Plane-wave PAW DFT. rev-vdW-DF2 made the structures and vibrations, from starts that learned potentials proposed, and r²SCAN+rVV10, optB88-vdW and RPBE are single points on those structures. optB88-vdW is close kin to rev-vdW-DF2, so their agreement shows little, and RPBE has no dispersion, so it binds large fragments too weakly. A star marks what is adsorbed. Each fragment is alone in its cell on a clean face, where a film that grows is crowded and rough. Energies are electronic, with no zero-point energy unless they say so. The slab is Ni36Si72, with its lowest 54 atoms held, in a cell of 1.15 nm² by 27.5 Å, with a dipole correction. Its k-mesh is 2×2 shifted for structures and 3×3 shifted for energies, which are extrapolated from a Gaussian smearing of 0.2 eV. Each energy had a search for lower electronic states. rev-vdW-DF2's also tested for a magnet, and the other methods have spin only where it found one. Free molecules and solids were relaxed in rev-vdW-DF2 too, in cells and meshes of their own, and each method has one cutoff for them and the slab. Atoms count as bonded within 1.22 times the sum of their covalent radii plus 0.1 Å, and hollows of different stacking aren't told apart. Wavenumbers are with the slab held still, so by the reduced mass the stretch of a bond to one of its atoms is too low, by up to about half where that atom is much the lighter.", "search": "The learned potential PET-MAD relaxed 112 starts, which were made by docking it at random sites. It then tried 64 changes to the lowest. Another learned potential relaxed 144 more starts. DFT relaxed 3 of the proposed structures.", "known_errors": ["Against 9 binding energies of H, O and small molecules on Ru, Rh and Ir, derived from measurements, the mean absolute error was 0.33 eV (29% of the mean size) in rev-vdW-DF2, 0.49 (43%) in r²SCAN+rVV10, 0.33 (29%) in optB88-vdW and 0.29 (25%) in RPBE. In rev-vdW-DF2, all of them were too strong. RPBE's error is mostly that of NH₃ and two alkanes, which it binds too weakly or not at all. In rev-vdW-DF2, 7 differences between them of over 0.2 eV (0.61 on average) were 25% off, and 100% had the right sign. So rev-vdW-DF2 missed our pass mark (0.2 eV and 25%, with differences under 50% off and 85% right in sign). Trends between faces are barely tested. No measured case had a halogen, a precursor or a large ligand, or was on Mo or a compound.", "A random 75 early fragments were searched again, about three times as hard and from another seed. In rev-vdW-DF2 that found a state over 0.1 eV lower (3% of a mean formation energy) in 6 of them, by at most 0.8 eV. The larger ones among them had had about 50 to 65 starts on PET-MAD, where later ones have 112."], "first_starts_that_became_something_else_on_PET-MAD": {"SiI2* + I*": 18, "SiI* + 2 I*": 8}, "formation_energy_eV": {"reaction": "3 HI(g) + SiH4(g) → SiI3* + 3.5 H2(g)", "rev-vdW-DF2": -3.4, "r²SCAN+rVV10": -3.5, "optB88-vdW": -3.55, "RPBE": -2.12, "range": "1.43 eV, 46% of their mean size (0.15 eV without RPBE)", "signs": "agree"}, "in_rev-vdW-DF2": {"bonded": "Si to 1 Si", "bonds_to_the_slab_Å": {"Si2–Si(s)": [2.36]}, "own_bonds_Å": {"I1–Si2": 2.49, "Si2–I3": 2.49, "Si2–I4": 2.49}, "bader_charge_e": -0.2, "bader_charges_e": {"I1": -0.41, "Si2": 1.03, "I3": -0.41, "I4": -0.41}, "work_function_eV": {"clean": 4.74, "with_it": 4.82}, "largest_move_of_a_slab_atom_Å": 0.03, "wavenumbers_cm-1": "12 18 18 45 45 51 74 74 122 348 348 355", "structure_Å": "I1 0.00 0.00 3.23; Si2 2.02 1.16 2.35; I3 4.04 0.00 3.23; I4 2.02 3.50 3.23; Si(s) 2.02 1.16 -0.01"}, "doubts": ["Some of these results are doubtful; see the notes after them."], "notes_on_the_results": {"doubts": ["In DFT 1 of its 3 starts didn't stay whole, and the lowest of those became SiI2* + I*, so this minimum may be a high and short-lived one, whose energy is no guide to how strongly the face binds it."]}, "run_times": ["a search for a fragment's poses with the learned potential PET-MAD (112 atoms): 463 s on 16 vCPUs (AMD EPYC).", "relaxations with a learned potential, and not DFT (112 atoms): 18 s on one shared H100.", "rev-vdW-DF2 relaxation of a slab, 4 runs (108 to 112 atoms): 33 to 237 s each on 16 vCPUs (AMD EPYC, Intel Xeon).", "rev-vdW-DF2 single point on a slab, with a search for lower electronic states, 3 runs (108 to 112 atoms): 26 to 305 s each on 16 vCPUs (AMD EPYC).", "r²SCAN+rVV10 single point on a slab, with a search for lower electronic states, 2 runs (108 to 112 atoms): 128 to 160 s each on 16 vCPUs (AMD EPYC).", "optB88-vdW single point on a slab, with a search for lower electronic states, 2 runs (108 to 112 atoms): 47 to 64 s each on 16 vCPUs (AMD EPYC).", "RPBE single point on a slab, with a search for lower electronic states, 2 runs (108 to 112 atoms): 45 to 52 s each on 16 vCPUs (AMD EPYC).", "rev-vdW-DF2 force constants of an adsorbate by finite differences in the DFT code (112 atoms): 519 s on 16 vCPUs (Intel Xeon)."]}